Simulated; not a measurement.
{"formula": "SrCaRhCu", "space_group": "Amm2", "property": "electric field gradients and quadrupole couplings", "method": {"name": "r²SCAN", "program": "dft", "known_error": "In our tests on 74 crystals, 83 quadrupole couplings of various elements lay typically 10% from the measured ones, and within 25% four times in five, though small ones can be far off."}, "notes": ["The gradients are for atoms at rest. Vzz is the tensor's principal value of largest size. A coupling is the size of eQVzz/h, for the isotope's tabulated quadrupole moment Q (Stone, IAEA, INDC(NDS)-0833, 2021)."], "caution": "Some of these results are doubtful; see the notes after them.", "values": {"sites": {"Sr": {"Vzz_1e21_V_per_m2": 4.18, "asymmetry": 0.03, "isotope": "87Sr", "quadrupole_coupling_size_MHz": 30.9, "highest_NQR_line_MHz": 5.14}, "Ca": {"Vzz_1e21_V_per_m2": -2.09, "asymmetry": 0.75, "isotope": "43Ca", "quadrupole_coupling_size_MHz": 2.06, "highest_NQR_line_MHz": 0.414}, "Rh": {"Vzz_1e21_V_per_m2": 2.0, "asymmetry": 0.5}, "Cu": {"Vzz_1e21_V_per_m2": 4.26, "asymmetry": 0.91, "Vzz_axis": "along b", "isotope": "63Cu", "quadrupole_coupling_size_MHz": 22.7, "highest_NQR_line_MHz": 12.8}}}, "structure": {"cell": {"a": 4.241, "b": 4.279, "c": 10.925}, "sites": [["Sr", "2a", 0, 0, 0], ["Ca", "2b", 0.5, 0, 0.2816], ["Rh", "2a", 0, 0, 0.7066], ["Cu", "2b", 0.5, 0, 0.5941]], "relaxed_in": "r²SCAN", "starting_structure": "a calculated one from the Alexandria database"}, "ground_state": {"method": "r²SCAN", "program": "dft", "energy_above_hull_meV_per_atom": 69, "magnetic_order": "none"}, "notes_on_the_results": {"notes": ["By Löwdin's projections, Cu's d orbitals hold 9.74 electrons, and dxy + dx²−y² − (dxz + dyz)/2 − dz² is −0.02, with z along the axis of Vzz. These counts move charge from anions to cations, so they compare only between sites with like neighbours, and to about 0.03 electron. A positive imbalance makes Vzz more positive, but uneven p orbitals, which aren't counted, often outweigh it.", "At Sr, Ca and Rh, a coarser mesh of k-points may change the gradient by up to a quarter, or by 0.04 × 10²¹ V/m² where it is small.", "Where the asymmetry is near 1, Vzz's sign and axis say little."]}, "run_times": {"this_property": ["r²SCAN single point with electric field gradients, 2 runs (4 atoms): 21 s (4,000 k-points) and 42 s (10,164 k-points) on 16 vCPUs (AMD EPYC).", "r²SCAN single point (4 atoms, 2,048 k-points): 47 s on 4 vCPUs (AMD EPYC).", "Together these used 20 vCPU-minutes."]}}